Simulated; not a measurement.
{"formula": "Ti3MoAl", "space_group": "Cmcm", "property": "electric field gradients and quadrupole couplings", "method": {"name": "r²SCAN", "program": "dft", "known_error": "In our tests on 74 crystals, 83 quadrupole couplings of various elements lay typically 10% from the measured ones, and within 25% four times in five, though small ones can be far off."}, "notes": ["The gradients are for atoms at rest. Vzz is the tensor's principal value of largest size. A coupling is the size of eQVzz/h, for the isotope's tabulated quadrupole moment Q (Stone, IAEA, INDC(NDS)-0833, 2021). A site's number counts its element's sites in the structure's order."], "caution": "Some of these results are doubtful; see the notes after them.", "structure": {"cell": {"a": 4.386, "b": 16.717, "c": 4.406}, "sites": [["Ti", "4c", 0, 0.0543, 0.25], ["Ti", "4c", 0, 0.2496, 0.25], ["Ti", "4c", 0, 0.4458, 0.25], ["Mo", "4c", 0, 0.6543, 0.25], ["Al", "4c", 0, 0.846, 0.25]], "relaxed_in": "r²SCAN", "starting_structure": "a calculated one from the Alexandria database"}, "values": {"sites": {"Ti1": {"Vzz_1e21_V_per_m2": 1.25, "asymmetry": 0.64, "isotope": "49Ti", "quadrupole_coupling_size_MHz": 7.45, "highest_NQR_line_MHz": 1.53}, "Ti2": {"Vzz_1e21_V_per_m2": 0.72, "asymmetry": 0.22, "isotope": "49Ti", "quadrupole_coupling_size_MHz": 4.31, "highest_NQR_line_MHz": 0.919}, "Ti3": {"Vzz_1e21_V_per_m2": 1.88, "asymmetry": 0.25, "isotope": "49Ti", "quadrupole_coupling_size_MHz": 11.2, "highest_NQR_line_MHz": 2.39}, "Mo": {"Vzz_1e21_V_per_m2": -1.72, "asymmetry": 0.67, "isotope": "95Mo", "quadrupole_coupling_size_MHz": 0.915, "highest_NQR_line_MHz": 0.256}, "Al": {"Vzz_1e21_V_per_m2": 0.28, "asymmetry": 0.34, "Vzz_axis": "along b", "isotope": "27Al", "quadrupole_coupling_size_MHz": 0.975, "highest_NQR_line_MHz": 0.286}}}, "ground_state": {"method": "r²SCAN", "program": "dft", "energy_above_hull_meV_per_atom": 24, "magnetic_order": "none"}, "notes_on_the_results": {"notes": ["By Löwdin's projections, Al's p orbital along the axis of Vzz holds 0.94 electrons, and the two across it 0.91 each on average. These counts move charge from anions to cations, so they compare only between sites with like neighbours, and to about 0.03 electron. In our tests an imbalance of under 0.2 electron followed the gradient poorly.", "At Ti1, Ti2, Ti3 and Mo, a coarser mesh of k-points may change the gradient by up to a quarter, or by 0.04 × 10²¹ V/m² where it is small."]}, "run_times": {"this_property": ["r²SCAN single point with electric field gradients, 2 runs (10 atoms): 11 s (1,188 k-points) and 21 s (2,688 k-points) on 16 vCPUs (AMD EPYC).", "r²SCAN single point (10 atoms, 540 k-points): 32 s on 4 vCPUs (AMD EPYC).", "Together these used 11 vCPU-minutes."]}}